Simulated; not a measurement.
{"formula": "ErCuGe", "space_group": "P6_3mc", "property": "optical response and colour of a metal", "method": {"name": "r²SCAN", "program": "our DFT code", "known_error": "In our tests on 21 metals, its reflectance near 633 nm missed the measured one by 4 percentage points in the median, but by 19 to 28 in copper, TiN and AuAl₂, and in an earlier test by 38 in VN."}, "notes": ["The spectrum is that of independent particles, without local fields or spin–orbit coupling. The free electrons' damping isn't calculated, but taken as 0.1 eV. The transitions between bands are smeared by 0.1 eV, and their lifetimes, which would smooth peaks and dips, are left out.", "A reflectance is a flat surface's at normal incidence, and the colour is that of its mirror reflection in daylight. They and ε are means over polarisations. The film is free-standing and has that mean ε, and the sunlight is AM1.5G. The sphere is far smaller than the wavelength, and a value for a range is a mean over photon energy.", "r²SCAN puts the filled d bands of Cu too high, so any transitions from them begin too low, in a true metal by some tenths of an eV. The 4f electrons of Er are held in the core, so every transition from or to them is missing.", "The lowest plasmon is taken as the first energy at which ε₁ rises through zero with an ε₂ under 2, or under 5 if that zero is sharp. The strongest peak of energy loss can lie far higher. Over 8 eV ε₁ often grazes zero, so the plasmon can be many eV wide, and another zero could have counted. Its energy hasn't been tested against measurement.", "The remaining notes are on the crystal's structure and ground state.", "Er is calculated as trivalent, with its 4f electrons held in the core, so their moment and levels are left out. Its PAW file is pslibrary's, regenerated with an added f projector that was set by agreement with VASP."], "caution": "The crystal's structure or ground state is in some doubt; see the notes after the results.", "structure": {"cell": {"a": 4.21, "c": 7.103}, "sites": [["Er", "2a", 0, 0, 0], ["Cu", "2b", "1/3", "2/3", 0.2109], ["Ge", "2b", "1/3", "2/3", 0.7762]], "relaxed_in": "r²SCAN", "starting_structure": "a calculated one from the Materials Project"}, "values": {"unscreened_plasma_energy_of_free_electrons_eV": 2.04, "least_unscreened_plasma_energy_over_polarisations_eV": 1.32, "polarisation_of_plasmon_and_onset": "across c", "lowest_plasmon_eV": 15.24, "interband_onset_eV": null, "reflectance_percent": {"450 nm": 52, "550 nm": 63, "633 nm": 62, "650 nm": 61}, "permittivity_at_633_nm": {"ε1": 7.4, "ε2": 44}, "interband_ε2": {"0.5 eV": 3.4, "0.75 eV": 13, "1 eV": 12, "1.25 eV": 12, "1.5 eV": 16, "2 eV": 42, "3 eV": 9.8, "5 eV": 12}, "colour_CIELAB": {"L*": 83, "a*": -3, "b*": 9, "C*": 9}, "sunlight_absorbed_by_an_opaque_piece_percent": 48, "daylight_through_a_10_nm_film_percent": 15, "width_of_hyperbolic_range_eV": 0.0, "absorption_of_a_small_sphere_in_water_um2_per_um3": {"400 to 700 nm": 15, "700 to 1350 nm": 2.0}, "mean_interband_ε2_from_800_to_2500_nm": 11}, "ground_state": {"method": "r²SCAN", "program": "our DFT code", "energy_above_hull_meV_per_atom": 0, "magnetic_order_without_4f_moments": "none"}, "notes_on_the_results": {"notes": ["The free electrons' plasma energy is 2.04 eV (2.3 across c and 1.3 along c). The plasmon is given for light polarised across c, where the crystal conducts best. That polarisation's ε₁ first rises through zero at 0.50 eV, but with an ε₂ of 8.4 that is too damped to count as a plasmon. The lowest zero that is sharp, or has little loss, is the plasmon at 15.24 eV.", "Up to 8 eV, the mean ε₂ of the transitions between bands has local peaks of 45 at 1.9 eV and 13 at 4.7 eV. For light polarised across c, the ε₂ of the transitions between bands is already over 1 at 0.3 eV, the lowest energy that is looked at, so no onset is given. A clear window, in which it stays under 1 just above the plasmon, is looked for only where the plasmon lies under 5 eV.", "At 633 nm, by axis, ε is 11 + 31i across c and 0.31 + 70i along c. Depending on the polarisation, it reflects 57% across c and 71% along c, a contrast of 15 points by the unrounded values.", "Between 0.5 and 5 eV, a small sphere of it in water absorbs with its most prominent peak at 3.26 eV, where its cross-section for each volume is 33 μm² per μm³ and ε is −2.2 + 6.5i for the polarisation that absorbs most. By 5 eV that cross-section has risen further, to 47. The sphere's plasmon needs ε₁ near −3.5 and a small ε₂.", "From 2.72 eV to 3.45 eV, ε₁ is negative for one polarisation and positive for another, and that is the widest of several such stretches. But to count as hyperbolic it has to be larger in size than ε₂ in both, and no such range is 0.05 eV wide. Within that stretch it comes nearest at 3.27 eV, where ε is 3.3 + 10i across c and −2.1 + 6.5i along c.", "The remaining notes are on the crystal's structure and ground state.", "Only estimates put some other structures of this formula higher, so one may still be lower. They rest partly on a stored DFT result in VASP's r²SCAN, shifted by a fit to the scale of our DFT code's r²SCAN, and partly on structures that a learned potential relaxed, and DFT didn't."]}, "run_times": {"this_property": ["Our DFT code, r²SCAN single point with independent-particle optics (6 atoms, 600 k-points, 43 empty bands): 20 min on 4 vCPUs (AMD EPYC)."]}}